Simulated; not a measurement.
{"formula": "Ca2Au3Al2", "space_group": "Cmcm", "property": "electric field gradients and quadrupole couplings", "method": {"name": "r²SCAN", "program": "dft", "known_error": "These runs use's own PAW data, which differ from the ground state's."}, "notes": ["The gradients are for atoms at rest. Vzz is the tensor's principal value of largest size. A coupling is the size of eQVzz/h, for the isotope's tabulated quadrupole moment Q (Stone, IAEA, INDC(NDS)-0833, 2021). A site's number counts its element's sites in the structure's order.", "Spin–orbit coupling is left out, which can move the gradients at and beside Au. In our tests it moved some heavy elements' by next to nothing, and Bi's in Bi₂Se₃ by over half."], "caution": "Some of these results are doubtful; see the notes after them.", "values": {"sites": {"Ca1": {"Vzz_1e21_V_per_m2": 0.92, "asymmetry": 0.19, "isotope": "43Ca", "quadrupole_coupling_size_MHz": 0.908, "highest_NQR_line_MHz": 0.194}, "Ca2": {"Vzz_1e21_V_per_m2": -2.13, "asymmetry": 0.89, "isotope": "43Ca", "quadrupole_coupling_size_MHz": 2.1, "highest_NQR_line_MHz": 0.412}, "Au1": {"Vzz_1e21_V_per_m2": 22.5, "asymmetry": 0.73, "Vzz_axis": "along b", "isotope": "197Au", "quadrupole_coupling_size_MHz": 298, "highest_NQR_line_MHz": 162}, "Au2": {"Vzz_1e21_V_per_m2": -30.7, "asymmetry": 0.66, "Vzz_axis": "at 14° to its shortest bond (to Al)", "isotope": "197Au", "quadrupole_coupling_size_MHz": 405, "highest_NQR_line_MHz": 217}, "Al": {"Vzz_1e21_V_per_m2": 1.24, "asymmetry": 0.4, "isotope": "27Al", "quadrupole_coupling_size_MHz": 4.41, "highest_NQR_line_MHz": 1.29}}}, "structure": {"cell": {"a": 4.276, "b": 19.018, "c": 7.343}, "sites": [["Ca", "4c", 0, 0.0578, 0.25], ["Ca", "4c", 0, 0.8519, 0.25], ["Au", "4c", 0, 0.2261, 0.25], ["Au", "8f", 0, 0.4319, 0.0509], ["Al", "8f", 0, 0.3025, 0.5571]], "relaxed_in": "r²SCAN", "starting_structure": "a guess, made by putting other elements into another crystal's structure, and relaxing or resizing it with learned potentials"}, "ground_state": {"method": "r²SCAN", "program": "dft", "energy_above_hull_meV_per_atom": 0, "magnetic_order": "none"}, "notes_on_the_results": {"notes": ["By Löwdin's projections in the DFT code, Au1's d orbitals hold 9.55 electrons, and dxy + dx²−y² − (dxz + dyz)/2 − dz² is −0.08, with z along the axis of Vzz; Au2's d orbitals hold 9.68 electrons, and dxy + dx²−y² − (dxz + dyz)/2 − dz² is +0.05, with z along the axis of Vzz. These counts move charge from anions to cations, so they compare only between sites with like neighbours, and to about 0.03 electron. A positive imbalance makes Vzz more positive, but uneven p orbitals, which aren't counted, often outweigh it.", "The gradient at Au1 and Au2 is less sure than the known error says. Those of linear gold(I) were 11 to 38% too small, and those of square-planar gold(III) up to 1.9 mm/s off, most of all where the measured one is near zero.", "At Ca1, Ca2 and Al, a coarser mesh of k-points may change the gradient by up to a quarter, or by 0.04 × 10²¹ V/m² where it is small.", "Where the asymmetry is near 1, Vzz's sign and axis say little."]}, "run_times": {"this_property": ["r²SCAN single point with electric field gradients (14 atoms, 756 k-points): 2.8 min on 4 vCPUs (Intel Xeon).", "r²SCAN single point with electric field gradients on a coarser k-mesh as a check (14 atoms, 320 k-points): 37 s on 4 vCPUs (Intel Xeon).", "r²SCAN single point (14 atoms, 320 k-points): 16 s on 16 vCPUs (AMD EPYC).", "Together these used 18 vCPU-minutes."]}}